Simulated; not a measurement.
{"formula": "WMoO6", "space_group": "Amm2", "property": "point defect", "of": {"defect": "Cl on O's site", "site": ["O", "4e", 0.5, 0.2443, 0.3425]}, "method": {"name": "HSE06 supercell at one k-point, with the atoms held where r²SCAN left them after a search in PBEsol, and corrected for its size", "program": "VASP 6.6.1, with our DFT code for the band gap and the permittivities, and pydefect 0.10.1 for the correction", "known_error": "Twenty donors' levels were 0.13 eV from measured ones on average, but the eight deeper than 0.1 eV were 0.3 off and the worst 1.2."}, "notes": ["Charges from +1 to −1 were calculated, in a supercell of 64 atoms whose images lie 10.7 Å apart. There, at one mean-value k-point, away from Γ, VASP relaxed nine defect structures with PBEsol, and then, with r²SCAN, the best at each charge that the defect held. A relaxation stops, often at its first step in the second functional, once it is predicted to gain under 4 meV more in the first or 8 meV in the second, and that gain is counted. One that runs out of steps may have up to 50 meV left. The size correction (after Kumagai and Oba) uses a static permittivity of 9 to 176 by axis. Of three sites it is on the one that is lowest at a charge of +1, by 0.12 and 0.69 eV in PBEsol. Its other charges were started only there, and on another site its levels may differ.", "Only the nearest neighbours are listed, so longer bonds may be left out.", "In such a compound of Mo and W, HSE06's gap may be too wide as well as too narrow, and the levels' depths err with it.", "The remaining notes are on the crystal's structure and ground state.", "The gap in r²SCAN is typically 20 to 30% too narrow, by our tests."], "caution": "Some of these results are doubtful; see the notes after them.", "values": {"host_band_gap_eV": 2.73, "stable_charges": [1, 0], "further_charges_may_be_stable": true, "transition_levels": [{"charges": "+1/0", "above_valence_band_eV": 2.29, "below_conduction_band_eV": 0.44}]}, "structure": {"cell": {"a": 7.364, "b": 5.512, "c": 5.559}, "sites": [["W", "2a", 0, 0, 0], ["Mo", "2b", 0.5, 0, 0.1482], ["O", "4c", 0.2509, 0, 0.0693], ["O", "4d", 0, 0.2455, 0.7965], ["O", "4e", 0.5, 0.2443, 0.3425]], "relaxed_in": "r²SCAN", "starting_structure": "a calculated one from the Materials Project"}, "ground_state": {"method": "r²SCAN", "program": "our DFT code", "energy_above_hull_meV_per_atom": 7, "magnetic_order": "none"}, "notes_on_the_results": {"notes": ["VASP then ran HSE06 on three of the defect's structures and on the perfect cell, with the atoms held. Those are the states that were stable in r²SCAN or might become so, and the hybrid hasn't tested any other charge. The valence-band top is the perfect cell's highest level, moved by r²SCAN's step from its k-point to the true top, and the gap of 2.7 eV is HSE06's by our DFT code. These values leave out spin–orbit coupling, which narrows the ground state's gap by 0.07 eV.", "As the Fermi level rises through the gap, the defect's charge goes from +1 to 0. (+1/0) lies 2.29 eV above the valence-band top and 0.44 eV below the conduction-band bottom. No negative state was found to be stable in the gap (but no starting structure put a second electron into the first one's distortion).", "Counting from the valence-band top, the study from r²SCAN's energies, in the same gap, has (+1/0) at 2.28 eV. That study's energy at a charge of 0 isn't plain r²SCAN's, whose self-interaction tends to spread a carrier. The trapped electron's energy is taken from its orbital, as calculated in the same structure without that carrier. Not all of that study's levels are settled.", "At a charge of +1, it has 2 Mo at 2.47 Å and 7 O at 2.74 to 2.94 Å, where O had 2 Mo at 1.73 to 2.21 Å and 6 O at 2.63 to 2.82 Å, and lies 0.8 Å off the site. At a charge of 0, with one unpaired electron and 52% of the atoms' spin on two Mo, it has 2 Mo at 2.43 to 2.50 Å and 7 O at 2.73 to 2.95 Å, where O had 2 Mo at 1.73 to 2.21 Å and 6 O at 2.63 to 2.82 Å, and lies 0.8 Å off the site.", "At a charge of 0, HSE06 leaves a force of 1.3 eV/Å, net of any in the perfect cell, on an atom, so that state might gain up to some tenths of an eV by relaxing. With self-interaction taken out, the study in r²SCAN traps an electron 0.45 eV from the conduction-band bottom, at a charge of 0. Methods can differ by half an eV or more on such a carrier, even on one structure.", "At a charge of −1 the extra electrons spread widely from each of the search's usual starting structures that settled in PBEsol, whose conduction band lies too low. So three distorted starting structures were relaxed again at a k-point where that band lies 0.63 eV higher. None gave a settled structure with those electrons localised in the gap. A DX centre isn't ruled out.", "Another form of this crystal is 4 meV per atom lower, so this one may be unstable to a distortion that this supercell can't hold."]}, "run_times": {"this_property": ["Our DFT code, r²SCAN single point (8 atoms, 72 k-points): 5 s on 4 vCPUs (AMD EPYC).", "Our DFT code, HSE06 single point with band energies (8 atoms, 72 k-points, bands at 2 k-points): 24 s on 16 vCPUs (AMD EPYC).", "Our DFT code, r²SCAN single point with band energies (8 atoms, 200 k-points, bands at 4 k-points): 11 s on 4 vCPUs (AMD EPYC).", "Our DFT code, r²SCAN DFPT Γ-point phonons, permittivity and Born charges with their ground state (8 atoms, 128 k-points, further k-points of its own for the field's response): 18 s on 16 vCPUs (AMD EPYC).", "Our DFT code, r²SCAN DFPT Γ-point phonons with their ground state (8 atoms, 512 k-points): 22 s on 16 vCPUs (AMD EPYC).", "pydefect, finite-size charge corrections, 12 runs: 2 to 4 s each on 4 vCPUs (AMD EPYC), summing to 35 s.", "Its runs, timed or not, include those on the perfect crystal, and the semilocal search for the defect's structures."]}}